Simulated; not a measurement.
{"formula": "ThRu2", "space_group": "Fd-3m", "property": "band gap", "method": {"name": "HSE06, without phonons or spin–orbit coupling", "program": "dft", "known_error": "In our tests HSE06 closed several narrow gaps, of up to 0.3 eV, and an optical one of 0.75 eV. A zero can also be false where the real crystal has a lower symmetry."}, "notes": ["The remaining notes are on the crystal's structure and ground state.", "The magnetic orders were compared without spin–orbit coupling, which is strong on Ru, and can change which is lowest."], "caution": "The crystal's structure or ground state is in some doubt; see the notes after the results.", "values": {"band_gap_eV": 0.0}, "measured": ["Measured: band gap 0 eV (a metal, no gap)."], "structure": {"origin_choice": 2, "cell": {"a": 7.638}, "sites": [["Th", "8a", 0.125, 0.125, 0.125], ["Ru", "16d", 0.5, 0.5, 0.5]], "relaxed_in": "r²SCAN", "starting_structure": "a measured one from the Crystallography Open Database"}, "ground_state": {"method": "r²SCAN", "program": "dft", "energy_above_hull_meV_per_atom": 59, "band_gap_eV": 0.0, "band_gap_with_spin_orbit_eV": 0.0, "magnetic_order": "ferrimagnetic", "kind_of_order_is_decided_in_this_method": false}, "notes_on_the_results": {"notes": ["Neither spin has a gap at the Fermi level in HSE06.", "HSE06's result is from a start with a U on the d or f orbitals (but none in the result), which ends 3 meV per atom below the usual start, with no atom moved.", "The remaining notes are on the crystal's structure and ground state.", "The magnetic order is undecided, since the lowest states are too close to rank with confidence. DFT often gives a metal weak moments that the real one lacks, so this one's may not be real.", "In its magnetic order, a distortion strains the crystal by up to 0.8%, which is averaged out in the structure that is given."]}, "run_times": {"this_property": ["HSE06 single point with band energies, 2 runs (12 atoms, 64 k-points, bands at 10 k-points, spin-polarised): 9.6 to 13 min each on 16 vCPUs (AMD EPYC).", "HSE06 single point (12 atoms, 64 k-points, spin-polarised): 2.5 min on 16 vCPUs (AMD EPYC).", "Together these used 6.6 vCPU-hours."]}}